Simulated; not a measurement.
{"formula": "Rb2CuMnI6", "space_group": "Cm", "property": "magnetic ground state among collinear orders", "method": {"name": "r²SCAN+U+rVV10 (U = 1.7 eV on Mn)", "program": "dft", "known_error": "On oxides and halides with a U in our tests, it told rightly whether a magnet has a net moment or is an antiferromagnet in 158 of 184, missed measured ordered moments by 0.3 μB on average, and gave an order to 10 of 11 that really have none. Its competing phases and elements may have used any of our builds. Put on one zero, their energies agreed within 0.13 meV per atom in nine of ten, but about one magnetic run in fifty ended in another state."}, "notes": ["The moments are spins alone, and a site's is that within a sphere whose radius is about 0.4 of its atom's shortest bond.", "A label such as I2 counts that element's sites, in the structure's order.", "The values with spin–orbit coupling rest on a further run, with no atom moved and the spins started along c. All the others leave it out.", "The polarisation is averaged over about 0.1 eV.", "r²SCAN binds monovalent Cu in halides too weakly against divalent Cu and the metal, by 0.3 to 0.5 eV for each Cu atom in our tests against measurement. So it makes the real CuCl, CuBr and CuI unstable, and halides with less Cu too stable."], "caution": "Some of these results are doubtful; see the notes after them.", "structure": {"cell": {"a": 13.264, "b": 8.042, "c": 8.823, "beta": 126.69}, "sites": [["Rb", "2a", 0, 0, 0], ["Rb", "2a", 0.4928, 0, 0.5278], ["Cu", "2a", 0.2333, 0, 0.6482], ["Mn", "2a", 0.7654, 0, 0.2692], ["I", "2a", 0.0265, 0, 0.6063], ["I", "2a", 0.4663, 0, 0.915], ["I", "4b", 0.2029, 0.2655, 0.4448], ["I", "4b", 0.2893, 0.2553, 0.0814]], "relaxed_in": "r²SCAN+U+rVV10 (U = 1.7 eV on Mn)", "starting_structure": "a calculated one from the Alexandria database"}, "values": {"magnetic_order": "ferromagnetic", "kind_of_order_is_decided_in_this_method": false, "net_moment_μB_per_formula_unit": 4.0, "magnetisation_T": 0.12, "site_moments_μB": {"Cu": -0.23, "Mn": 4.4, "I2": -0.04, "I3": -0.06, "I4": -0.04}, "spin_polarisation_at_fermi_level_percent": 100, "whole_band_gap_of_the_insulating_spin_eV": 3.06, "with_spin_orbit": {"sizes_of_spin_moments_μB": {"Cu": 0.21, "Mn": 4.41}, "net_spin_moment_μB_per_formula_unit": 4.07}, "without_it_on_the_same_k_points": {"sizes_of_spin_moments_μB": {"Cu": 0.23, "Mn": 4.4}, "net_spin_moment_μB_per_formula_unit": 4.0}, "list_of_orders": [{"order": "parallel spins", "energy_meV_per_magnetic_atom": 0}, {"order": "spins opposed in all of the Mn–Mn pairs at 7.76 Å and none at 8.25 Å", "energy_meV_per_magnetic_atom": 1.3}, {"order": "spins opposed in none of the Mn–Mn pairs at 7.76 Å and all at 8.25 Å", "energy_meV_per_magnetic_atom": 17.0}, {"order": "spins opposed in all of the Mn–Mn pairs at 7.76 Å and all at 8.25 Å", "energy_meV_per_magnetic_atom": 17.7}]}, "ground_state": {"method": "r²SCAN+U+rVV10", "program": "dft", "energy_above_hull_meV_per_atom": 58}, "notes_on_the_results": {"notes": ["By their coarse meshes of k-points, the list's energies can be several meV off.", "The crystal's relaxation moved far from the starting structure.", "The magnetic order is undecided, since the lowest states are too close to rank with confidence. One of them has opposed spins and no net moment, and the values are for another. The pairs that I bridges at over 140° are Cu–I–Mn at 5.41 Å (157°) and 5.80 Å (178°), all opposed.", "This is the lowest state found from 18 collinear starts. The list's distances and energies, per Mn, are from rougher runs with fewer k-points, on the structure relaxed from parallel spins. With the two compared states relaxed and with the full k-points, the best other state lies 0.9 meV per Mn higher. The list leaves out further states, from +26 up.", "The electrons with a U may settle in several states, and this is the lowest that a search found in this cell.", "It is a half-metal, with its gap in the minority spin.", "The crystal comes out as a metal with its U, which suits insulators: a U favours moments, and an order of charges or orbitals that would open a gap can be missed.", "Spin–orbit coupling takes the ground state's density of states at the Fermi level from 0.10 to 0.12 per eV per atom."]}}